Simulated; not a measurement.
{"formula": "KEu2CuS6", "space_group": "Fddd", "property": "band gap", "method": {"name": "HSE06, without phonons or spin–orbit coupling", "program": "our DFT code", "known_error": "In our tests on three rock-salt chalcogenides of divalent europium, HSE06's gap was 1 to 1.5 eV narrower than the measured one, and we have no test on its other compounds."}, "notes": ["The least direct gap is taken within one spin.", "With divalent europium this gap depends on the code: VASP's is usually about 0.3 eV narrower than our DFT code's.", "HSE06's band edges were sought on its k-mesh, at points where the ground state's bands lie at or near their edges, and where its own levels pointed to a narrower gap. So a place that symmetry doesn't fix is usually taken from those bands, and is only rough.", "HSE06 with spin–orbit coupling isn't set up here for magnets.", "Coordinates of k are in the reciprocal axes of the conventional cell.", "The remaining notes are on the crystal's structure and ground state.", "r²SCAN can make the volume of a compound of divalent Eu 5% too small.", "r²SCAN can choose the wrong magnetic order in a metal."], "caution": "The crystal's structure or ground state is in some doubt; see the notes after the results.", "values": {"band_gap_eV": 0.45, "gap_type": "indirect", "valence_top_at": "near k = (0.08, 0.67, 0.11)", "conduction_bottom_at": "zone-boundary point k = (0.5, 0.5, 0.5)", "least_direct_gap_eV": 0.49, "least_direct_gap_at": "near k = (0.12, 0.56, 0)", "band_gap_with_spin_orbit_eV": null}, "structure": {"origin_choice": 2, "cell": {"a": 8.254, "b": 11.014, "c": 42.484}, "sites": [["K", "16f", 0.125, 0.3622, 0.125], ["Eu", "16g", 0.125, 0.125, 0.0293], ["Eu", "16g", 0.125, 0.125, 0.5349], ["Cu", "16g", 0.125, 0.125, 0.4579], ["S", "32h", 0.1126, 0.3735, 0.015], ["S", "32h", 0.1105, 0.2907, 0.3236], ["S", "32h", 0.1049, 0.2739, 0.831]], "relaxed_in": "r²SCAN", "starting_structure": "a calculated one from the Materials Project"}, "ground_state": {"method": "r²SCAN", "program": "our DFT code", "energy_above_hull_meV_per_atom": 34, "band_gap_eV": 0.0, "magnetic_order": "ferromagnetic", "kind_of_order_is_decided_in_this_method": false}, "notes_on_the_results": {"notes": ["Both edges belong to the majority spin.", "The remaining notes are on the crystal's structure and ground state.", "The magnetic order is undecided, since the lowest states are too close to rank with confidence.", "r²SCAN puts europium's filled 4f states too high, which often closes a gap, and then makes its magnetic order unreliable. In that functional the crystal's electrons nearly fill whole bands, so the real one may well be a semiconductor."]}, "run_times": {"this_property": ["Our DFT code, HSE06 single point with band energies, 6 runs (40 atoms, 9 k-points, spin-polarised): from 2.9 min (bands at 14 k-points) to 4.5 min (bands at 16 k-points) on 32 vCPUs (AMD EPYC), summing to 23 min.", "Our DFT code, PBEsol+U single point (40 atoms, 9 k-points, spin-polarised): 2.9 min on 4 vCPUs (Intel Xeon).", "Our DFT code, PBEsol+U search for the lowest filling of the orbitals (40 atoms, 9 k-points, spin-polarised, light settings): 5.2 min on 16 vCPUs (AMD EPYC).", "Our DFT code, PBEsol+U single point (40 atoms, 9 k-points, spin-polarised): 33 s on 4 vCPUs (Intel Xeon).", "Together these used 14 vCPU-hours."]}}